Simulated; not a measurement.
{"series": "Core levels after adsorption of water and the alcohols, ROH, on amorphous HfO₂ with 6.7 F per nm²", "what_changes": "the group R", "about": "These values are gathered from the members' own records, and the series may have further members that aren't given here. A pair of members is compared in the methods that have both. The methods disagree on it if two put it in opposite orders, each by more than any stated margin, and it's otherwise too close to tell if one is within that margin. Signs are counted likewise. A percentage is null where the mean size is within the margin. Agreement between methods doesn't show that they're right.", "quantities": [{"quantity": "O 1s binding energy from the clean face's vacuum level, in eV", "methods_and_checks": ["Plane-wave PAW DFT in VASP 6.6.1, as the difference of total energies with and without a core hole, corrected on a surface for the hole's periodic images. Each functional takes the same structure, which r²SCAN+rVV10 in our DFT code relaxed, mostly from a learned potential's proposal. Each element's binding energies are tied to one measured line, so the functionals' agreement on their size shows little, and it's their changes between members that test them. The runs have a frozen core, and on our test molecules r²SCAN's 2p shifts of Al, Si, P and S were on average 6 to 7% larger than all-electron PySCF's, by up to 0.6 eV, and some metals' were off by as large a share or more. A small shift whose initial- and final-state parts nearly cancel can be off by a larger one. A member with unlike atoms of an element gives the sort that its note names. Unless the quantity names an element, that atom can be of another element from one member to the next, as the one that binds comes first. Outside metals each face has its own zero, its vacuum level, so a change of binding energy between faces includes that of their potentials, and spectra wouldn't show it as it stands. Members can differ in their site and coverage, and their own records have the known errors."], "members": [{"member": "H2O", "note": "1s of O in H2O, bonded to 2 H, and to Hf of the surface; its sort is unchecked against measurements", "r²SCAN": 540.09, "HSE06": 540.12, "PBEsol": 539.97}, {"member": "MeOH", "note": "1s of O in MeOH, bonded to H and C, and to Hf of the surface; its sort is unchecked against measurements", "r²SCAN": 539.54, "HSE06": 539.56, "PBEsol": 539.53}, {"member": "EtOH", "note": "1s of O in EtOH, bonded to H and C, and to Hf of the surface; its sort is unchecked against measurements", "r²SCAN": 539.25, "HSE06": 539.28, "PBEsol": 539.24}, {"member": "iPrOH", "note": "1s of O in iPrOH, bonded to H and C, and to Hf of the surface; its sort is unchecked against measurements", "r²SCAN": 539.04, "HSE06": 539.07, "PBEsol": 539.04}], "agreement": {"margin": 0.1, "all methods": {"on_each_member's_sign": {"agree": 4, "disagree": 0}, "on_each_pair's_order": {"agree": 6, "disagree": 0}}, "HSE06 against r²SCAN": {"on_each_member's_sign": {"agree": 4, "disagree": 0}, "on_each_pair's_order": {"agree": 6, "disagree": 0}, "mean_difference": 0.0275, "mean_absolute_difference_as_percent_of_the_mean_size": 0.0, "mean_absolute_difference_in_changes_between_members_as_percent_of_their_mean_size": 0.9}, "PBEsol against r²SCAN": {"on_each_member's_sign": {"agree": 4, "disagree": 0}, "on_each_pair's_order": {"agree": 6, "disagree": 0}, "mean_difference": -0.035, "mean_absolute_difference_as_percent_of_the_mean_size": 0.0, "mean_absolute_difference_in_changes_between_members_as_percent_of_their_mean_size": 10.5}}}, {"quantity": "shift of the named atom's line from the free molecule's, in eV", "methods_and_checks": ["Plane-wave PAW DFT in VASP 6.6.1, as the difference of total energies with and without a core hole, corrected on a surface for the hole's periodic images. Each functional takes the same structure, which r²SCAN+rVV10 in our DFT code relaxed, mostly from a learned potential's proposal. Each element's binding energies are tied to one measured line, so the functionals' agreement on their size shows little, and it's their changes between members that test them. The runs have a frozen core, and on our test molecules r²SCAN's 2p shifts of Al, Si, P and S were on average 6 to 7% larger than all-electron PySCF's, by up to 0.6 eV, and some metals' were off by as large a share or more. A small shift whose initial- and final-state parts nearly cancel can be off by a larger one. A member with unlike atoms of an element gives the sort that its note names. Unless the quantity names an element, that atom can be of another element from one member to the next, as the one that binds comes first. Outside metals each face has its own zero, its vacuum level, so a change of binding energy between faces includes that of their potentials, and spectra wouldn't show it as it stands. Members can differ in their site and coverage, and their own records have the known errors."], "members": [{"member": "H2O", "note": "1s of O in H2O, bonded to 2 H, and to Hf of the surface; counted from free H2O's O bonded to 2 H; its sort is unchecked against measurements", "r²SCAN": 0.19, "HSE06": 0.22, "PBEsol": 0.07}, {"member": "MeOH", "note": "1s of O in MeOH, bonded to H and C, and to Hf of the surface; counted from free MeOH's O bonded to H and C; its sort is unchecked against measurements", "r²SCAN": 0.44, "HSE06": 0.46, "PBEsol": 0.35}, {"member": "EtOH", "note": "1s of O in EtOH, bonded to H and C, and to Hf of the surface; counted from free EtOH's O bonded to H and C; its sort is unchecked against measurements", "r²SCAN": 0.48, "HSE06": 0.51, "PBEsol": 0.41}, {"member": "iPrOH", "note": "1s of O in iPrOH, bonded to H and C, and to Hf of the surface; counted from free iPrOH's O bonded to H and C; its sort is unchecked against measurements", "r²SCAN": 0.55, "HSE06": 0.58, "PBEsol": 0.47}], "agreement": {"margin": 0.1, "all methods": {"on_each_member's_sign": {"agree": 3, "disagree": 0, "too_close_to_tell": 1}, "on_each_pair's_order": {"agree": 4, "disagree": 0, "too_close_to_tell": 2}}, "HSE06 against r²SCAN": {"on_each_member's_sign": {"agree": 4, "disagree": 0}, "on_each_pair's_order": {"agree": 4, "disagree": 0, "too_close_to_tell": 2}, "mean_difference": 0.0275, "mean_absolute_difference_as_percent_of_the_mean_size": 6.6, "mean_absolute_difference_in_changes_between_members_as_percent_of_their_mean_size": 2.7}, "PBEsol against r²SCAN": {"on_each_member's_sign": {"agree": 3, "disagree": 0, "too_close_to_tell": 1}, "on_each_pair's_order": {"agree": 4, "disagree": 0, "too_close_to_tell": 2}, "mean_difference": -0.09, "mean_absolute_difference_as_percent_of_the_mean_size": 21.7, "mean_absolute_difference_in_changes_between_members_as_percent_of_their_mean_size": 14.3}}}, {"quantity": "shift from the substrate's own line, of a surface atom that the species has changed, in eV", "methods_and_checks": ["Plane-wave PAW DFT in VASP 6.6.1, as the difference of total energies with and without a core hole, corrected on a surface for the hole's periodic images. Each functional takes the same structure, which r²SCAN+rVV10 in our DFT code relaxed, mostly from a learned potential's proposal. Each element's binding energies are tied to one measured line, so the functionals' agreement on their size shows little, and it's their changes between members that test them. The runs have a frozen core, and on our test molecules r²SCAN's 2p shifts of Al, Si, P and S were on average 6 to 7% larger than all-electron PySCF's, by up to 0.6 eV, and some metals' were off by as large a share or more. A small shift whose initial- and final-state parts nearly cancel can be off by a larger one. A member with unlike atoms of an element gives the sort that its note names. Unless the quantity names an element, that atom can be of another element from one member to the next, as the one that binds comes first. Outside metals each face has its own zero, its vacuum level, so a change of binding energy between faces includes that of their potentials, and spectra wouldn't show it as it stands. Members can differ in their site and coverage, and their own records have the known errors."], "members": [{"member": "H2O", "note": "4f7/2 of surface Hf bonded to 3 O and 3 F, and to O of the species; its sort is unchecked against measurements", "r²SCAN": 0.72, "HSE06": 0.75, "PBEsol": 0.67}, {"member": "MeOH", "note": "4f7/2 of surface Hf bonded to 3 O and 3 F, and to O of the species; its sort is unchecked against measurements", "r²SCAN": 0.68, "HSE06": 0.71, "PBEsol": 0.63}, {"member": "EtOH", "note": "4f7/2 of surface Hf bonded to 3 O and 3 F, and to O of the species; its sort is unchecked against measurements", "r²SCAN": 0.68, "HSE06": 0.71, "PBEsol": 0.63}, {"member": "iPrOH", "note": "4f7/2 of surface Hf bonded to 3 O and 3 F, and to O of the species; its sort is unchecked against measurements", "r²SCAN": 0.64, "HSE06": 0.68, "PBEsol": 0.59}], "agreement": {"margin": 0.1, "all methods": {"on_each_member's_sign": {"agree": 4, "disagree": 0}, "on_each_pair's_order": {"agree": 0, "disagree": 0, "too_close_to_tell": 6}}, "HSE06 against r²SCAN": {"on_each_member's_sign": {"agree": 4, "disagree": 0}, "on_each_pair's_order": {"agree": 0, "disagree": 0, "too_close_to_tell": 6}, "mean_difference": 0.0325, "mean_absolute_difference_as_percent_of_the_mean_size": 4.8, "mean_absolute_difference_in_changes_between_members_as_percent_of_their_mean_size": null}, "PBEsol against r²SCAN": {"on_each_member's_sign": {"agree": 4, "disagree": 0}, "on_each_pair's_order": {"agree": 0, "disagree": 0, "too_close_to_tell": 6}, "mean_difference": -0.05, "mean_absolute_difference_as_percent_of_the_mean_size": 7.4, "mean_absolute_difference_in_changes_between_members_as_percent_of_their_mean_size": null}}}, {"quantity": "C 1s binding energy from the clean face's vacuum level, in eV", "methods_and_checks": ["Plane-wave PAW DFT in VASP 6.6.1, as the difference of total energies with and without a core hole, corrected on a surface for the hole's periodic images. Each functional takes the same structure, which r²SCAN+rVV10 in our DFT code relaxed, mostly from a learned potential's proposal. Each element's binding energies are tied to one measured line, so the functionals' agreement on their size shows little, and it's their changes between members that test them. The runs have a frozen core, and on our test molecules r²SCAN's 2p shifts of Al, Si, P and S were on average 6 to 7% larger than all-electron PySCF's, by up to 0.6 eV, and some metals' were off by as large a share or more. A small shift whose initial- and final-state parts nearly cancel can be off by a larger one. A member with unlike atoms of an element gives the sort that its note names. Unless the quantity names an element, that atom can be of another element from one member to the next, as the one that binds comes first. Outside metals each face has its own zero, its vacuum level, so a change of binding energy between faces includes that of their potentials, and spectra wouldn't show it as it stands. Members can differ in their site and coverage, and their own records have the known errors."], "members": [{"member": "MeOH", "note": "1s of C in MeOH, bonded to 3 H and O; its sort is unchecked against measurements", "r²SCAN": 292.68, "HSE06": 292.73, "PBEsol": 292.57}, {"member": "EtOH", "note": "1s of C in EtOH, bonded to 2 H, O and C; its sort is unchecked against measurements", "r²SCAN": 292.56, "HSE06": 292.64, "PBEsol": 292.5}, {"member": "iPrOH", "note": "1s of C in iPrOH, bonded to H, O and 2 C; its sort is unchecked against measurements", "r²SCAN": 292.55, "HSE06": 292.65, "PBEsol": 292.53}], "agreement": {"margin": 0.1, "all methods": {"on_each_member's_sign": {"agree": 3, "disagree": 0}, "on_each_pair's_order": {"agree": 0, "disagree": 0, "too_close_to_tell": 3}}, "HSE06 against r²SCAN": {"on_each_member's_sign": {"agree": 3, "disagree": 0}, "on_each_pair's_order": {"agree": 0, "disagree": 0, "too_close_to_tell": 3}, "mean_difference": 0.0767, "mean_absolute_difference_as_percent_of_the_mean_size": 0.0, "mean_absolute_difference_in_changes_between_members_as_percent_of_their_mean_size": null}, "PBEsol against r²SCAN": {"on_each_member's_sign": {"agree": 3, "disagree": 0}, "on_each_pair's_order": {"agree": 0, "disagree": 0, "too_close_to_tell": 3}, "mean_difference": -0.0633, "mean_absolute_difference_as_percent_of_the_mean_size": 0.0, "mean_absolute_difference_in_changes_between_members_as_percent_of_their_mean_size": null}}}]}